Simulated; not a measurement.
{"formula": "BaSr3Bi2O", "space_group": "I4mm", "property": "Bader charges", "method": {"name": "r²SCAN+rVV10, with Bader's analysis of the density", "program": "our DFT code", "known_error": "In our tests on over 100 crystals, our DFT code's and VASP's mean charges of an element differed by 0.01 e in the median, and by about 0.3 e at most, in perchlorates, where our DFT code's match a calculation with all the electrons."}, "notes": ["A Bader charge is not an oxidation state: in a salt it's usually smaller, and in an alloy it also counts how the atoms share the space.", "Our own script averages the atoms' charges, and gives any maximum of the density on a bond between two like atoms of a non-metal or metalloid to those atoms.", "The values leave out spin–orbit coupling.", "The remaining notes are on the crystal's structure and ground state.", "The ground state's two gaps alone don't show whether spin–orbit coupling has inverted the bands.", "Without spin–orbit coupling, the gap in r²SCAN+rVV10 of a compound of Pb, Bi or Po can be far wider than the real one, as it is in PbTe and Bi₂Te₃.", "With spin–orbit coupling a gap in r²SCAN+rVV10 is usually too narrow, unless the bands are inverted, so it needn't be nearer the real one than the gap without."], "structure": {"cell": {"a": 5.041, "c": 17.966}, "sites": [["Ba", "2a", 0, 0, 0], ["Sr", "2a", 0, 0, 0.3346], ["Sr", "4b", 0, 0.5, 0.1768], ["Bi", "2a", 0, 0, 0.5391], ["Bi", "2a", 0, 0, 0.8094], ["O", "2a", 0, 0, 0.1913]], "relaxed_in": "r²SCAN+rVV10", "starting_structure": "a calculated one, made by putting other elements into a structure from the Materials Project or the Crystallography Open Database and relaxing it with the learned potential PET-OMat"}, "values": {"mean_charges_e": {"Ba": 1.27, "Sr": 1.4, "Bi": -1.97, "O": -1.55}, "mean_basin_volumes_Å3": {"Ba": 31.3, "Sr": 20.5, "Bi": 58.9, "O": 17.9}}, "ground_state": {"method": "r²SCAN+rVV10", "program": "our DFT code", "energy_above_hull_meV_per_atom": 0, "magnetic_order": "none"}, "run_times": {"this_property": ["Our DFT code, r²SCAN+rVV10 single point with Bader charges (7 atoms, 243 k-points): 27 s on 4 vCPUs (AMD EPYC)."]}}